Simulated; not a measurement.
{"formula": "YGeTe4", "space_group": "Cmc2_1", "property": "electric field gradients and quadrupole couplings", "method": {"name": "r²SCAN+rVV10", "program": "dft", "known_error": "In our tests on 74 crystals, 83 quadrupole couplings of various elements lay typically 10% from the measured ones, and within 25% four times in five, though small ones can be far off."}, "notes": ["The gradients are for atoms at rest. Vzz is the tensor's principal value of largest size. A coupling is the size of eQVzz/h, for the isotope's tabulated quadrupole moment Q (Stone, IAEA, INDC(NDS)-0833, 2021). A site's number counts its element's sites in the structure's order.", "Spin–orbit coupling is left out, which can move the gradients at and beside Te. In our tests it moved some heavy elements' by next to nothing, and Bi's in Bi₂Se₃ by over half.", "At Y, Te1, Te2, Te3 and Te4, a coarser mesh of k-points may change the gradient by up to a quarter, or by 0.04 × 10²¹ V/m² where it is small."], "values": {"sites": {"Y": {"Vzz_1e21_V_per_m2": -1.64, "asymmetry": 0.1}, "Ge": {"Vzz_1e21_V_per_m2": -6.34, "asymmetry": 0.26, "Vzz_axis": "at 49° to its shortest bond (to Te)", "isotope": "73Ge", "quadrupole_coupling_size_MHz": 30.0, "highest_NQR_line_MHz": 4.98}, "Te1": {"Vzz_1e21_V_per_m2": -40.9, "asymmetry": 0.14}, "Te2": {"Vzz_1e21_V_per_m2": 36.2, "asymmetry": 0.04}, "Te3": {"Vzz_1e21_V_per_m2": 54.3, "asymmetry": 0.25}, "Te4": {"Vzz_1e21_V_per_m2": 59.1, "asymmetry": 0.44}}}, "structure": {"cell": {"a": 4.015, "b": 16.491, "c": 11.51}, "sites": [["Y", "4a", 0, 0.1598, 0], ["Ge", "4a", 0, 0.2747, 0.2188], ["Te", "4a", 0, 0.1169, 0.7383], ["Te", "4a", 0, 0.2081, 0.4298], ["Te", "4a", 0, 0.4047, 0.6965], ["Te", "4a", 0, 0.486, 0.4902]], "relaxed_in": "r²SCAN+rVV10", "starting_structure": "a calculated one from the Alexandria database"}, "ground_state": {"method": "r²SCAN+rVV10", "program": "dft", "energy_above_hull_meV_per_atom": 79, "magnetic_order": "none"}, "notes_on_the_results": {"notes": ["By Löwdin's projections, Ge's p orbital along the axis of Vzz holds 0.92 electrons, and the two across it 0.75 each on average. These counts move charge from anions to cations, so they compare only between sites with like neighbours, and to about 0.03 electron. In our tests an imbalance of under 0.2 electron followed the gradient poorly."]}, "run_times": {"this_property": ["r²SCAN+rVV10 single point with electric field gradients, 2 runs (12 atoms): 23 s (480 k-points) and 32 s (270 k-points) on 16 vCPUs.", "r²SCAN+rVV10 single point (12 atoms, 270 k-points): 20 s on 16 vCPUs (AMD EPYC).", "Together these used 20 vCPU-minutes."]}}